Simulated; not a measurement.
{"formula": "Ru2RhGa3", "space_group": "P4/mmm", "property": "Mössbauer parameters", "of": {"nucleus": "99Ru"}, "method": {"name": "r²SCAN", "program": "dft", "known_error": "In our tests its isomer shifts missed 11 measured ones by 0.06 mm/s on average, of a range of 1.9."}, "notes": ["The parameters are for atoms at rest. Velocities are for the γ ray of 89.4 keV. The coupling is eQVzz, for the excited level's tabulated quadrupole moment Q of +231 mb (Stone, IAEA, INDC(NDS)-0833, 2021).", "The isomer shift is against Ru metal, from the density at the nucleus by a straight line that is fitted to the measured shifts of 11 sites. Four of those are complex ions, which we calculated in salts of our own choice. We haven't compared this nucleus's calculated couplings with measured ones."], "caution": "The crystal's structure or ground state is in some doubt; see the notes after the results.", "values": {"sites": {"Ru": {"isomer_shift_mm_per_s": -0.6, "quadrupole_coupling_mm_per_s": 0.07, "Vzz_1e21_V_per_m2": 0.85, "asymmetry": 0, "Vzz_axis": "along c"}}}, "structure": {"cell": {"a": 2.997, "c": 8.999}, "sites": [["Ru", "2g", 0, 0, 0.3329], ["Rh", "1a", 0, 0, 0], ["Ga", "1d", 0.5, 0.5, 0.5], ["Ga", "2h", 0.5, 0.5, 0.1706]], "relaxed_in": "r²SCAN", "starting_structure": "a calculated one from the Alexandria database"}, "ground_state": {"method": "r²SCAN", "program": "dft", "energy_above_hull_meV_per_atom": 9, "magnetic_order": "none"}, "notes_on_the_results": {"notes": ["By Löwdin's projections, Ru's d orbitals hold 7.55 electrons, and dxy + dx²−y² − (dxz + dyz)/2 − dz² is −0.02, with z along the axis of Vzz. These counts move charge from anions to cations, so they compare only between sites with like neighbours, and to about 0.03 electron. A positive imbalance makes Vzz more positive, but uneven p orbitals, which aren't counted, often outweigh it.", "The remaining notes are on the crystal's structure and ground state.", "Another structure of this formula, one built by analogy with a form of LiRu₂Ga₃, in space group Cmmm, lies 8 meV per atom below the crystal."]}, "run_times": {"this_property": ["r²SCAN single point with electric field gradients (6 atoms, 4,704 k-points): 16 s on 16 vCPUs (Intel Xeon).", "r²SCAN single point with electric field gradients (6 atoms, 2,250 k-points): 40 s on 4 vCPUs (Intel Xeon).", "r²SCAN single point (6 atoms, 1,152 k-points): 30 s on 4 vCPUs (Intel Xeon).", "Together these used 8.9 vCPU-minutes."]}}